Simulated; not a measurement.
{"defect": "Si in place of Ga", "place": "0.7 Å into the amorphous InGaZnO₄ from interface 2, amorphous InGaZnO₄ over amorphous SiO₂", "stack": "amorphous SiO₂ on amorphous InGaZnO₄", "series": ["Si on the Ga site of amorphous InGaZnO₄ in a stack of amorphous SiO₂ on amorphous InGaZnO₄, by its depth at interface 2, amorphous InGaZnO₄ over amorphous SiO₂"], "model": "The clean cell has 245 atoms and is 11.0 × 11.0 Å in the plane. It repeats 14 Å of amorphous InGaZnO₄ and 12 Å of amorphous SiO₂, with no vacuum. The periodic stack has 14 Å of amorphous InGaZnO₄ and 12 Å of amorphous SiO₂, with two abrupt interfaces and no hydrogen. Both glasses were melted and quenched together, with walls to keep their cations from mixing, on the learned potential NEP89, and then annealed on the learned potential PET-MAD, while a restraint kept the layers from polarising along the normal. This one was chosen from 8 that r²SCAN relaxed, by their energies, gaps, built-in fields and odd coordinations. r²SCAN aged it by keeping whichever of 644 local disturbances lowered it, and relaxed its atoms and its period at a fixed area. The disorder of so small a cell leaves a built-in field of about 0.6 V/nm in the amorphous SiO₂, in r²SCAN. It is one model of many possible local structures.", "method": "Plane-wave PAW DFT in our DFT code, with waves that fade out about a cutoff of 510 eV and end at 561, the one k-point (¼, ¼, ¼) and 0.01 eV of Gaussian smearing. The meta-GGA r²SCAN and the screened hybrid HSE06 each relaxed all the atoms, at a fixed lattice. The learned potential PET-MAD, which knows no charge, relaxed 46 starts near this site and proposed 12 forms. Rough neutral single points, and then the relaxed states' orbitals, suggested which charges could be stable with the Fermi level between about -1.2 and 4.2 eV on HSE06's scale below. No charge past ±4 was tried, nor past ±2 in a cell that differs from the clean one only by an O atom or an added H. r²SCAN relaxed the likeliest forms, and some that were built by rule, with the charge +1 or 0. In each charge that it held, it also relaxed any new form among the lowest two that another learned potential found from those forms and 32 or more distortions. That search had two rounds, whose starts and forms are counted together, repeats included. The second had more and other distortions, and handed up to twice as many forms to r²SCAN. HSE06 relaxed the lowest of them and further starts, with the charge +1 or 0. Each charge's lowest state was then solved again, in every functional, with a free spin and a search for lower electronic states. A charge counts only if it stays at the defect. Its periodic images are removed by this study's own solution of Komsa and Pasquarello's model, with a Gaussian charge and a fitted dipole between layers of calculated permittivity, lined up at the far atoms. As a check, HSE06 relaxed each state again in a cell of twice the area, without that search. A layer's band edges are calculated apart, in the same functional on a k-mesh, and lined up by the potential at its inner atoms. They are the bulk material's, and lack a thin layer's confinement, though a monolayer's are those of the lone sheet. A crystal's have r²SCAN's shift from spin–orbit coupling, which nothing else has, and a glass's lie in the tails of its bands. No energy has vibrations or temperature.", "known_errors": "Against 10 measured levels of dangling bonds at Si and SiC under SiO₂, HSE06 was 0.58 eV off on average (28% of the gap). That failed our check, as it did no better between like cases than predicting no change. On Si its +1/0 levels were on average 0.31 eV too low (28%), and its 0/−1 levels 0.13 eV too high (12%). On SiC those of a C adatom over a second-layer C, which may not be the measured centre, were 2.01 eV too high (62%). Against 46 measured levels of main-group defects in bulk crystals, placed in the middle of such stacks' channels, HSE06 gave a value for 43, and was 0.13 eV off on average (7% of the gap). That missed our marks, but beat predicting no change between like cases. Against 24 measured levels of transition metals placed likewise, HSE06 was 0.18 eV off on average (13% of the gap). That passed our check. Against 9 measured levels in insulators, which are less surely assigned, HSE06 gave a value for 7, and was 0.54 eV off on average (8% of the insulator's calculated gap), mostly too low. That missed our marks, but beat predicting no change between like cases. Against 36 measured valence offsets at insulators, HSE06 was 0.73 eV off on average (36% of their size), mostly too low. That missed our marks, but beat predicting no change between like cases. HSE06's isotropic hyperfine couplings were a median of 22% from 9 measured ones. That missed our marks, but beat predicting no change between like cases. This stack's HSE06 barrier for holes from amorphous InGaZnO₄ into amorphous SiO₂, as a mean over its interfaces, is 0.81 eV (51%) under one laboratory's measurement. A 4×4 k-mesh moved r²SCAN's formation energies of seven defects by up to 0.03 eV (about 1%) in a stack on Si that is 12 Å wide, and a Si vacancy's by 0.18 eV (about 5%) in one of 11 Å. The search for forms had one round unless the method says two, and it can miss a lower one, above all in a glass. After one round, a harder search put some charge over 0.1 eV lower in r²SCAN in 18 of 70 random defects, by 0.55 eV on average (19% of those formation energies) and up to 1.3. After two, a third round did so in 8 of 50 others, by 0.47 eV on average (23% of those formation energies) and up to 1.0. A state with fewer than two unpaired electrons had our DFT code's light search for lower electronic states, and its standard one lowered none of 180 such states. In 139 defects, VASP's r²SCAN levels on the same structures differed by 0.02 eV on average (0.8% of the first layer's HSE06 gap).", "notes": ["None of the other charges that were tried gave HSE06 a deep level in that range. This cell can't show a shallow level."], "conventions": "Edges, levels and orbitals count from each functional's own valence edge of amorphous InGaZnO₄, where that layer comes nearest to the defect. A formation energy has the Fermi level there, and exchanges atoms with Si and α-Ga. A solid element has its r²SCAN structure, a dense k-mesh, and no spin unless it's Cr, Mn, Fe, Co or Ni. A hybrid's energy for a metal is a doubtful zero, as the program often warned there of an unstable state, and its search lowered Co and Ni by 0.1 to 0.3 eV an atom. Atoms keep their numbers in the clean stack. The near atoms' places count from the defect's centre, with z across the layers. Each is at its periodic image nearest that, so a bond may cross the cell's edge. An IAO charge is an atom's charge in our DFT code's intrinsic atomic orbitals.", "the_site_in_the_clean_stack_in_HSE06": {"atoms": [{"atom": "Ga8", "bonds_angstrom": ["O 1.815", "O 1.821", "O 1.867", "O 1.878"], "bond_angles_degrees": [100.1, 100.6, 103.8, 112.6, 113.3, 124.0], "iao_charge": 1.12}]}, "band_edges_eV": {"HSE06": {"amorphous InGaZnO₄": {"valence": 0.0, "conduction": 2.62}, "amorphous SiO₂": {"valence": -1.16, "conduction": 6.31}}, "HISS": {"amorphous InGaZnO₄": {"valence": 0.0, "conduction": 3.55}, "amorphous SiO₂": {"valence": -1.32, "conduction": 7.22}}, "TASK": {"amorphous InGaZnO₄": {"valence": 0.0, "conduction": 2.47}, "amorphous SiO₂": {"valence": -1.38, "conduction": 7.12}}, "r²SCAN": {"amorphous InGaZnO₄": {"valence": 0.0, "conduction": 1.51}, "amorphous SiO₂": {"valence": -1.17, "conduction": 5.19}}}, "lowest held charges as the Fermi level rises through the gap of amorphous InGaZnO₄": {"HSE06": ["+1"], "HISS": ["+1"], "TASK": ["+1"], "r²SCAN": ["+1"]}, "charge_states": [{"charge": "+1", "formation_energy_eV": {"HSE06": -4.45, "HISS": -5.09, "r²SCAN": -3.56}, "in_HSE06": {"net_spin_moment_mu_B": 0, "atoms": [{"atom": "Si246", "bonds_angstrom": {"O187": 1.612, "O87": 1.634, "O103": 1.643, "O185": 1.666}, "bond_angles_degrees": [105.4, 105.5, 108.8, 109.8, 112.0, 114.8], "iao_charge": 1.76}, {"atom": "In27", "bonds_angstrom": {"O231": 2.064, "O89": 2.134, "O192": 2.17, "O221": 2.197, "O232": 2.242, "O121": 2.272}, "iao_charge": 1.17, "iao_charge_in_the_clean_stack": 1.17}, {"atom": "O225", "bonds_angstrom": {"Zn47": 1.945, "Zn45": 2.045, "In35": 2.113, "Zn51": 2.199}, "bond_angles_degrees": [82.5, 83.3, 85.5, 103.5, 126.5, 126.5], "iao_charge": -1.24, "iao_charge_in_the_clean_stack": -1.12}, {"atom": "Zn43", "bonds_angstrom": {"O211": 1.833, "O134": 1.893, "O138": 1.897}, "bond_angles_degrees": [108.5, 115.8, 126.4], "iao_charge": 1.52, "iao_charge_in_the_clean_stack": 1.53}, {"atom": "O87", "bonds_angstrom": {"Si246": 1.634, "Si155": 1.681}, "bond_angles_degrees": [144.3], "iao_charge": -0.93, "iao_charge_in_the_clean_stack": -0.93}, {"atom": "Zn51", "bonds_angstrom": {"O106": 1.889, "O122": 1.968, "O187": 2.02, "O225": 2.199}, "bond_angles_degrees": [78.1, 85.2, 85.4, 90.4, 122.9, 141.5], "iao_charge": 1.5, "iao_charge_in_the_clean_stack": 1.51}, {"atom": "O201", "bonds_angstrom": {"Ga12": 1.889, "Ga6": 1.91, "Zn57": 1.926}, "bond_angles_degrees": [95.8, 113.6, 144.7], "iao_charge": -1.0, "iao_charge_in_the_clean_stack": -1.05}], "new_bonds_angstrom": {"Zn51–O225": 2.2, "O87–Si246": 1.63, "O103–Si246": 1.64, "O185–Si246": 1.67, "O187–Si246": 1.61}, "broken_bonds_angstrom": {"In27–O225": 3.34, "Zn43–O87": 2.48, "Zn51–O201": 2.89}, "largest_move_of_a_host_atom_angstrom": {"within 5 Å": 0.59, "beyond": 0.39}, "included_correction_for_periodic_images_eV": 0.0, "near_atoms_angstrom": {"Si246": [0.0, 0.0, 0.0], "O187": [-0.07, -0.23, 1.59], "O87": [0.31, 1.57, -0.32], "O103": [-1.38, -0.58, -0.68], "O185": [1.22, -1.0, -0.54], "In34": [-0.08, -2.78, -1.41], "Si155": [-0.34, 3.0, -0.92], "Si156": [2.96, -1.05, -0.57], "Zn51": [-1.27, -1.6, 2.48], "Si153": [-3.03, -0.51, -1.12], "Zn43": [2.73, 2.06, -0.04], "O211": [3.47, 0.4, -0.27], "Zn47": [1.22, -0.75, 3.24], "O210": [-0.18, -1.79, -3.14], "In35": [-1.33, 1.15, 3.29], "O133": [-0.27, 2.74, 2.52], "O132": [-0.46, 2.74, -2.5], "O122": [-2.73, -0.28, 2.57], "O225": [-0.44, -0.52, 4.21], "O232": [2.28, 0.76, 3.68], "O134": [2.78, 3.1, 1.55], "O138": [2.9, 3.03, -1.66], "O106": [-1.2, -3.13, 3.59], "O201": [-3.89, -2.8, 2.28], "Ga12": [-4.04, -1.31, 3.42], "Zn57": [-2.71, -4.17, 2.95], "Zn45": [-1.4, -1.94, 5.34], "O89": [1.06, 3.07, 4.92], "Ga6": [-5.5, -2.47, 1.31], "In27": [1.85, 1.3, 5.82], "O231": [1.9, -0.64, 6.54], "O121": [-0.09, 1.69, 6.93], "O192": [3.96, 1.78, 5.66], "O221": [2.28, 2.15, 7.8]}}, "change of HSE06's formation energy in a cell of twice the area, eV": 0.05, "higher_forms_without_the_electronic_search": {"HSE06": [{"eV_higher": 0.04, "net_spin_moment_mu_B": 0, "new_bonds_angstrom": {"O87–Si246": 1.62, "O103–Si246": 1.64, "O185–Si246": 1.65, "O187–Si246": 1.62}, "broken_bonds_angstrom": {"Ga6–O81": 2.84, "Zn43–O87": 2.74}}], "r²SCAN": [{"eV_higher": 0.07, "net_spin_moment_mu_B": 0, "new_bonds_angstrom": {"O87–Si246": 1.63, "O103–Si246": 1.65, "O185–Si246": 1.66, "O187–Si246": 1.62}, "broken_bonds_angstrom": {"Zn43–O87": 2.58}}]}}], "to_add_to_HSE06's_formation_energies_eV": {"with Si from amorphous SiO₂ that is in equilibrium with the element O": 8.58}, "charges_tried_and_not_held": {"HSE06": {"0": "an electron lay in the stack's own empty states, wholly or in part"}, "r²SCAN": {"0": "an electron lay in the stack's own empty states, wholly or in part"}}, "agreement_of_the_functionals": {"formation_energies_of_one_sign": "1 of 1"}, "run_times": ["r²SCAN relaxation in our DFT code, 10 runs (245 atoms): 83 to 497 s each on 16 vCPUs (AMD EPYC, AMD EPYC 9755, Intel Xeon, Intel Xeon 6975P-C, Intel Xeon Platinum 8488C).", "search of the defect's forms with the learned potential PET-MAD, 2 runs (245 atoms): 389 to 403 s each on 16 vCPUs (AMD EPYC).", "r²SCAN single point with a search for lower states in our DFT code, 2 runs (245 atoms): 126 to 403 s each on 16 vCPUs (AMD EPYC, Intel Xeon).", "r²SCAN rough single points on the proposed forms in our DFT code, 2 runs (245 atoms): 97 to 118 s each on 16 vCPUs (Intel Xeon).", "relaxations with a learned potential, and not DFT, 2 runs (245 atoms): 8 to 14 s each on one shared H100.", "HSE06 relaxation in our DFT code (245 atoms): 22 s on one H200.", "HSE06 single point with a search for lower states in our DFT code (245 atoms): 39 s on one H200.", "HSE06 relaxation in our DFT code, 3 runs (245 atoms): 465 to 1,345 s each on 16 vCPUs (Intel Xeon, Intel Xeon 6975P-C).", "HSE06 single point with a search for lower states in our DFT code (245 atoms): 1,493 s on 32 vCPUs (Intel Xeon).", "HISS single point with a search for lower states in our DFT code (245 atoms): 918 s on 32 vCPUs (AMD EPYC).", "HISS single point with a search for lower states in our DFT code (245 atoms): 61 s on one H200.", "TASK single point with a search for lower states in our DFT code, 2 runs (245 atoms): 119 to 297 s each on 16 vCPUs (AMD EPYC, Intel Xeon).", "HSE06 relaxation in our DFT code, 2 runs (490 atoms): 27 to 52 s each on one H100."]}